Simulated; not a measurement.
{"formula": "AgAuF4", "space_group": "Immm", "property": "relaxed structure and formation energy", "method": {"name": "r²SCAN+rVV10", "program": "our DFT code", "known_error": "On layered crystals in our tests, it missed measured formation enthalpies by 0.08 eV per atom and volumes by 1.9% on average; but in 131 F-rich crystals, r²SCAN+rVV10, mostly without a U, made every volume smaller than the measured one, by 6% on average. Its competing phases and elements may have used any of our builds. Put on one zero, their energies agreed within 0.13 meV per atom in nine of ten, but about one magnetic run in fifty ended in another state."}, "notes": ["The values with spin–orbit coupling rest on a further run, with no atom moved. All the others leave it out. In our tests on six compounds, our DFT code and VASP differed by 0.01 eV per atom on average in the coupling's effect on the formation energy.", "The hull is built from a list of measured and predicted phases of these elements, in the same method. Most of those were relaxed by a learned potential and then loosely by DFT, which in a few left the potential's cell as it was.", "In our tests the cohesive energies of 22 transition metals missed by 0.4 eV per atom on average, and a compound carries its elements' errors in proportion.", "The formation energy is relative to fcc Ag, fcc Au and F₂ molecules.", "r²SCAN+rVV10 puts Cu's and Ag's filled d levels too high, so such a compound's gap is typically 1 to 2 eV too narrow, and can close."], "values": {"formation_energy_eV_per_atom": -1.162, "energy_above_hull_meV_per_atom": 131, "cohesive_energy_eV_per_atom": 2.92, "band_gap_eV": 1.77, "gap_is_direct": false, "least_direct_gap_eV": 1.99, "density_g_per_cm3": 6.79, "volume_Å3_per_atom": 15.51, "magnetic_order": "none", "formation_energy_with_spin_orbit_eV_per_atom": -1.179, "band_gap_with_spin_orbit_eV": 1.76, "least_direct_gap_with_spin_orbit_eV": 1.98, "dimensions_of_bonding": 2, "is_polar": false, "nearest_neighbours_Å": {"Au–F": 1.93, "Ag–F": 2.57}, "neighbours": {"Ag": "8 F at 2.57 Å [AgF₈ cube]", "Au": "4 F at 1.93 Å [AuF₄ square, angles 83 to 97°]", "F": "1 Au at 1.93 Å and 2 Ag at 2.57 Å"}, "shortest_distances_of_other_pairs_Å": {"Ag–Ag": 3.21, "Au–Au": 3.21, "Ag–Au": 3.39}, "lowest_mixture_of_other_formulas": [{"formula": "AgAu2F8", "space_group": "P2_1/c", "share_of_atoms": 0.611, "formation_energy_eV_per_atom": -1.253, "structure_is_from": "the Materials Project"}, {"formula": "AgF2", "space_group": "Pbca", "share_of_atoms": 0.333, "formation_energy_eV_per_atom": -1.343, "structure_is_from": "the Materials Project"}, {"formula": "Au", "share_of_atoms": 0.056}], "energy_above_that_mixture_meV_per_atom": 52}, "measured": ["Measured on AgAuF4 (I4/mcm): volume 15.12 Å³/atom (diffraction)."], "structure": {"cell": {"a": 3.215, "b": 5.961, "c": 9.714}, "sites": [["Ag", "2a", 0, 0, 0], ["Au", "2c", 0.5, 0.5, 0], ["F", "8l", 0, 0.2416, 0.3677]], "relaxed_in": "r²SCAN+rVV10", "before_relaxation": {"source": "a calculated one from the Alexandria database", "space_group": "C2/m", "cell": {"a": 6.995, "b": 10.535, "c": 3.36, "beta": 118.53}, "sites": [["Ag", "2a", 0, 0, 0], ["Au", "2b", 0, 0.5, 0], ["F", "8j", 0.2403, 0.3767, 0.2588]]}}, "notes_on_the_results": {"notes": ["DFT reaches this structure both by itself and after a learned potential has taken the relaxation's first steps. No distortion of lower symmetry was looked for, except any that an order of spins or orbitals brings, so the crystal may be unstable against one.", "The crystal's relaxation began in space group C2/m with 6 atoms in the primitive cell, and ended within 0.03 Å of the higher symmetry of space group Immm.", "Through its 8 F, Ag shares faces with 2 Ag, and edges with 4 Au. Through its 4 F, Au shares edges with 4 Ag.", "The strongest bonds, judged by their lengths, form layers, and the shortest contact between those is F–F at 2.80 Å.", "The crystal lies 131 meV per atom above another structure of this formula, a measured one (COD 4331391) in space group I4/mcm. That structure has a formation energy of −1.293 eV per atom and 14.3 Å³ per atom, and is listed with 12 atoms in its primitive cell. On its own mesh of k-points, that structure's gap is 1.2 eV in r²SCAN+rVV10.", "No moments survive from a start with parallel spins.", "The band gap is indirect, from the zone-boundary point k = (0.5, 0.5, 0) to the zone-boundary point k = (0, 0.5, 0.5). The least direct gap lies at the zone-boundary point k = (0.5, 0.5, 0). Here k is in the reciprocal axes of the conventional cell."]}, "run_times": {"relaxation_and_ground_state": ["The learned potential PET-MAD, first guess at the structure, which DFT may not use (6 atoms): 23 s on 4 vCPUs (AMD EPYC).", "Our DFT code, r²SCAN+rVV10 single point, 3 runs (6 atoms): from 7 s (72 k-points) to 14 s (112 k-points, spin-polarised) on 4 vCPUs (Intel Xeon), summing to 32 s.", "Our DFT code, r²SCAN+rVV10 relaxation, 4 runs (6 atoms): from 11 s (96 k-points, 2 steps) to 40 s (112 k-points, 15 steps) on 4 vCPUs (Intel Xeon), summing to 94 s.", "Our DFT code, r²SCAN+rVV10 relaxation (6 atoms, 384 k-points, 2 steps): 11 s on 16 vCPUs (Intel Xeon).", "Our DFT code, r²SCAN+rVV10 single point with band energies, 3 runs (6 atoms, 96 k-points): from 8 s (bands at 15 k-points) to 25 s (bands at 189 k-points) on 4 vCPUs (Intel Xeon), summing to 44 s.", "Our DFT code, r²SCAN+rVV10+SOC single point with band energies (6 atoms, 72 k-points, bands at 11 k-points): 14 s on 4 vCPUs (Intel Xeon).", "Together these used 17 vCPU-minutes."]}}